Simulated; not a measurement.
{"formula": "Zr2Ti4C3Sb3", "space_group": "C2/c", "property": "Mössbauer parameters", "of": {"nucleus": "121Sb"}, "method": {"name": "r²SCAN", "program": "dft", "known_error": "In our tests its isomer shifts missed 16 measured ones by 0.5 mm/s on average, and its quadrupole couplings missed 83 measured ones of various elements, three of them Sb's, by 10% in the median."}, "notes": ["The parameters are for atoms at rest. Velocities are for the γ ray of 37.13 keV. The coupling is eQVzz, for the ground level's tabulated quadrupole moment Q of −543 mb (Stone, IAEA, INDC(NDS)-0833, 2021). A site's number counts its element's sites in the structure's order.", "The isomer shift is against InSb, from the density at the nucleus by a straight line that is fitted to the measured shifts of 16 sites. In our tests that line put InSb itself at +0.47 mm/s, and not at zero. How well it ranks similar crystals hasn't been tested.", "Spin–orbit coupling is left out, which can move the gradients at and beside Sb. In our tests it moved some heavy elements' by next to nothing, and Bi's in Bi₂Se₃ by over half."], "values": {"sites": {"Sb1": {"isomer_shift_mm_per_s": 0.0, "quadrupole_coupling_mm_per_s": 10.28, "Vzz_1e21_V_per_m2": -23.4, "asymmetry": 0.57, "Vzz_axis": "at 39° to its shortest bond (to Ti)"}, "Sb2": {"isomer_shift_mm_per_s": 0.01, "quadrupole_coupling_mm_per_s": 10.29, "Vzz_1e21_V_per_m2": -23.5, "asymmetry": 0.57, "Vzz_axis": "at 39° to its shortest bond (to Ti)"}}, "mean_isomer_shift_mm_per_s": 0.0}, "structure": {"cell": {"a": 9.945, "b": 5.742, "c": 13.83, "beta": 103.85}, "sites": [["Zr", "8f", 0.0522, 0.0828, 0.9084], ["Ti", "8f", 0.1102, 0.4157, 0.0802], ["Ti", "8f", 0.2236, 0.4177, 0.4198], ["C", "4c", 0.25, 0.25, 0], ["C", "8f", 0.0862, 0.2583, 0.5], ["Sb", "4e", 0, 0.5569, 0.25], ["Sb", "8f", 0.1803, 0.0968, 0.2504]], "relaxed_in": "r²SCAN", "starting_structure": "a calculated one from the Open Quantum Materials Database"}, "ground_state": {"method": "r²SCAN", "program": "dft", "energy_above_hull_meV_per_atom": 69, "magnetic_order": "none"}, "notes_on_the_results": {"notes": ["By Löwdin's projections, Sb1's valence shell holds 1.62 s and 3.61 p electrons, of which the p orbital along the axis of Vzz holds 1.38 electrons, and the two across it 1.12 each on average; Sb2's valence shell holds 1.62 s and 3.61 p electrons, of which the p orbital along the axis of Vzz holds 1.38 electrons, and the two across it 1.12 each on average. These counts move charge from anions to cations, so they compare only between sites with like neighbours, and to about 0.03 electron. In our tests such counts followed large changes of a gradient, but not always those of about 10%. In a few test crystals an s electron was worth about −19 mm/s of shift, and a p electron +1."]}, "run_times": {"this_property": ["r²SCAN single point with electric field gradients, 2 runs (24 atoms): 30 s (243 k-points) and 65 s (484 k-points) on 16 vCPUs (Intel Xeon).", "r²SCAN single point (24 atoms, 243 k-points): 58 s on 16 vCPUs (Intel Xeon).", "Together these used 41 vCPU-minutes."]}}